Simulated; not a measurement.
{"formula": "Hf5Ga6", "space_group": "Cmmm", "property": "plasma frequency and Fermi velocity", "method": {"name": "r²SCAN", "program": "The DFT code and BoltzTraP2 26.3.1", "known_error": "In our tests on 28 metals, its plasma frequencies missed the measured ones by 13% in the median and were mostly too high, most of all in the magnets Fe and FeSn, at 1.7 and 2.6 times the measured."}, "notes": ["BoltzTraP2 interpolated the bands from 206 irreducible k-points. The sums over the Fermi surface are at 300 K, without spin–orbit coupling. The plasma frequency is Drude's, unscreened. All electrons are taken to have one mean free path λ, which isn't calculated. Correlations that make electrons heavier are left out."], "values": {"plasma_frequency_eV": 3.59, "rms_fermi_velocity_1e5_m_per_s": 4.43, "resistivity_times_mean_free_path_1e-16_ohm_m2": 18.1, "lowest_plasma_frequency_eV": 2.75, "highest_plasma_frequency_eV": 4.69, "resistivity_times_mean_free_path_along_best_axis_1e-16_ohm_m2": 10.5, "resistivity_times_mean_free_path_along_worst_axis_1e-16_ohm_m2": 31.4}, "structure": {"cell": {"a": 3.827, "b": 27.397, "c": 3.816}, "sites": [["Hf", "2a", 0, 0, 0], ["Hf", "4i", 0, 0.3802, 0], ["Hf", "4j", 0, 0.1962, 0.5], ["Ga", "4i", 0, 0.2795, 0], ["Ga", "4j", 0, 0.0959, 0.5], ["Ga", "4j", 0, 0.4576, 0.5]], "relaxed_in": "r²SCAN", "starting_structure": "a calculated one from the Alexandria database"}, "ground_state": {"method": "r²SCAN", "program": "dft", "energy_above_hull_meV_per_atom": 41, "magnetic_order": "none"}, "notes_on_the_results": {"notes": ["The plasma frequency is 4.69 eV along a, 3.02 along c and 2.75 along b, with a root mean square of 3.59. On their own k-mesh, these sums have 0.46 states per eV and atom at the Fermi level.", "The resistivity times λ is 10.5 × 10⁻¹⁶ Ω m² along a, 25.8 along c and 31.4 along b, with a harmonic mean of 18.1."]}, "run_times": {"this_property": ["r²SCAN single point with band energies, 3 runs (11 atoms, 200 k-points): from 13 s (bands at 90 k-points) to 22 s (bands at 320 k-points) on 16 vCPUs (AMD EPYC), summing to 53 s.", "BoltzTraP2, band interpolation and Boltzmann transport, 2 runs (11 atoms, 6 bands): 4 s (90 irreducible k-points) and 4 s (206 irreducible k-points) on 4 vCPUs (AMD EPYC).", "Together these used 15 vCPU-minutes."]}}